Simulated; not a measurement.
{"fragment": "Al(C2H5)(CH3)", "formula": "AlC3H8", "face": "D0₂₃-ZrAl₃(110)", "about": "Part of a network of reactions for the thermal atomic layer deposition of ZrAl3 on itself. The slab was cut from the crystal at rev-vdW-DF2's lattice (a = 4.007, c = 17.296 Å), and is 8.6 Å thick, with its lowest 57% of atoms held and Al outermost. In rev-vdW-DF2 it had the lowest surface energy of 26 endings of 5 low-index faces that aren't polar, each in its smallest cell, at chemical potentials midway between those of the film's equilibria with its two neighbouring solids. In rev-vdW-DF2's tests of this slab with Cl, CO and an adatom, a finer k-mesh than the energies' moved an energy of adsorption by up to 0.03 eV (1.9%), a wider cell (where the site was the same) by 0.01 eV (0.7%), and more held layers by 0.05 eV (3.6%), where the percentages are of those energies' mean size. The film is taken to be this form of the crystal, though it may grow in another, or be amorphous.", "method": "Plane-wave PAW DFT. rev-vdW-DF2 made the structures and vibrations, from starts that learned potentials proposed, and r²SCAN+rVV10, optB88-vdW and RPBE are single points on those structures. optB88-vdW is close kin to rev-vdW-DF2, so their agreement shows little, and RPBE has no dispersion, so it binds large fragments too weakly. A star marks what is adsorbed. Each fragment is alone in its cell on a clean face, where a film that grows is crowded and rough. Energies are electronic, with no zero-point energy unless they say so. The slab is Al66Zr18, with its lowest 48 atoms held, in a cell of 1.47 nm² by 25 Å, with a dipole correction. Its k-mesh is 2×2 shifted for structures and 3×3 shifted for energies, which are extrapolated from a Gaussian smearing of 0.2 eV. Each energy had a search for lower electronic states. rev-vdW-DF2's also tested for a magnet, and the other methods have spin only where it found one. Free molecules and solids were relaxed in rev-vdW-DF2 too, in cells and meshes of their own, and each method has one cutoff for them and the slab. Atoms count as bonded within 1.22 times the sum of their covalent radii plus 0.1 Å, and hollows of different stacking aren't told apart. Wavenumbers are with the slab held still, so by the reduced mass the stretch of a bond to one of its atoms is too low, by up to about half where that atom is much the lighter.", "search": "The learned potential PET-MAD relaxed 112 starts, which were made by docking it at random sites. It then tried 64 changes to the lowest. Another learned potential relaxed 144 more starts. DFT relaxed 5 of the proposed structures.", "known_errors": ["Against 9 binding energies of H, O and small molecules on Ru, Rh and Ir, derived from measurements, the mean absolute error was 0.33 eV (29% of the mean size) in rev-vdW-DF2, 0.49 (43%) in r²SCAN+rVV10, 0.33 (29%) in optB88-vdW and 0.29 (25%) in RPBE. In rev-vdW-DF2, all of them were too strong. RPBE's error is mostly that of NH₃ and two alkanes, which it binds too weakly or not at all. In rev-vdW-DF2, 7 differences between them of over 0.2 eV (0.61 on average) were 25% off, and 100% had the right sign. So rev-vdW-DF2 missed our pass mark (0.2 eV and 25%, with differences under 50% off and 85% right in sign). Trends between faces are barely tested. No measured case had a halogen, a precursor or a large ligand, or was on Mo or a compound.", "In all 26 whole reactions that were checked against tabulated enthalpies (of metal halides, carbonyls and RuO₄), all four methods put the way from the gaseous precursor to the film too far uphill, by a mean 1.6 to 1.9 eV a molecule (47% to 57% of the mean size). Their spread doesn't show this error, and how it's shared among the steps is unknown.", "A random 75 early fragments were searched again, about three times as hard and from another seed. In rev-vdW-DF2 that found a state over 0.1 eV lower (3% of a mean formation energy) in 6 of them, by at most 0.8 eV. The larger ones among them had had about 50 to 65 starts on PET-MAD, where later ones have 112."], "first_starts_that_became_something_else_on_PET-MAD": {"Al(CH3)* + C2H5*": 3}, "formation_energy_eV": {"reaction": "Al(solid) + 3 CH4(g) → Al(C2H5)(CH3)* + 2 H2(g)", "rev-vdW-DF2": 1.29, "r²SCAN+rVV10": 1.48, "optB88-vdW": 1.16, "RPBE": 2.09, "range": "0.93 eV, 62% of their mean size (0.32 eV without RPBE)", "signs": "agree"}, "in_rev-vdW-DF2": {"bonded": "Al to 4 Al and 1 Zr", "bonds_to_the_slab_Å": {"Al1–Zr(s)": [2.98], "Al1–Al(s)": [3.02, 3.05, 3.09, 3.11]}, "own_bonds_Å": {"Al1–C2": 2.01, "C2–C5": 1.54, "Al1–C9": 2.0}, "bader_charge_e": -0.13, "bader_charges_e": {"Al1": 1.36, "C2": -0.65, "C5": 0.03, "C9": -0.71}, "work_function_eV": {"clean": 4.21, "with_it": 4.31}, "d_band_centre_of_the_bonded_atoms_when_clean_eV": 1.24, "largest_move_of_a_slab_atom_Å": 0.06, "wavenumbers_cm-1": "30 41 53 74 113 116 138 152 168 225 262 516 556 577 606 678 896 924 963 1152 1160 1210 1355 1382 1391 1393 1438 1451 2887 2907 2909 2928 2955 2970 2986 2995", "structure_Å": "Al1 0.00 0.00 1.47; C2 -1.25 -1.09 2.61; H3 -1.88 -1.76 2.00; H4 -1.93 -0.38 3.10; C5 -0.50 -1.91 3.67; H6 0.13 -1.27 4.31; H7 0.17 -2.66 3.22; H8 -1.19 -2.46 4.34; C9 1.04 1.23 2.65; H10 1.61 0.63 3.38; H11 0.34 1.85 3.24; H12 1.75 1.90 2.15; Zr(s) 0.20 -0.16 -1.50; Al(s) 2.68 -0.62 0.01; Al(s) 0.71 -2.63 0.00; Al(s) -2.42 0.38 -0.31; Al(s) -0.38 2.45 -0.31"}, "doubts": ["Some of these results are doubtful; see the notes after them."], "notes_on_the_results": {"doubts": ["In DFT 4 of its 5 starts didn't stay whole, and the lowest of those became Al(CH3)* + C2H5*, so this minimum may be a high and short-lived one, whose energy is no guide to how strongly the face binds it."]}, "run_times": ["a search for a fragment's poses with the learned potential PET-MAD (96 atoms): 1,121 s on 16 vCPUs (Intel Xeon).", "relaxations with a learned potential, and not DFT (96 atoms): 16 s on one shared H100.", "rev-vdW-DF2 relaxation of a slab, 6 runs (84 to 96 atoms): 34 to 452 s each on 16 vCPUs (AMD EPYC, Intel Xeon).", "rev-vdW-DF2 single point on a slab, with a search for lower electronic states, 3 runs (84 to 96 atoms): 63 to 549 s each on 16 vCPUs (AMD EPYC, Intel Xeon).", "r²SCAN+rVV10 single point on a slab, with a search for lower electronic states, 2 runs (84 to 96 atoms): 99 to 119 s each on 16 vCPUs (AMD EPYC).", "optB88-vdW single point on a slab, with a search for lower electronic states, 2 runs (84 to 96 atoms): 56 to 150 s each on 16 vCPUs (AMD EPYC, Intel Xeon).", "RPBE single point on a slab, with a search for lower electronic states, 2 runs (84 to 96 atoms): 31 to 63 s each on 16 vCPUs (AMD EPYC, Intel Xeon).", "rev-vdW-DF2 force constants of an adsorbate by finite differences in the DFT code, 2 runs (96 atoms): 893 to 1,005 s each on 16 vCPUs (AMD EPYC, Intel Xeon)."]}